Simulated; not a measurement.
{"formula": "La2In", "space_group": "P-6m2", "property": "a calculation that gave no result", "of": {"calculation": "magnetocrystalline anisotropy", "settings": {"functional": "r2SCAN", "self-consistent": false}}, "method": {"name": "magnetocrystalline anisotropy, for the crystal as relaxed in r²SCAN", "program": "dft"}, "caution": "The crystal's structure or ground state is in some doubt; see the notes after the results.", "structure": {"cell": {"a": 5.703, "c": 7.085}, "sites": [["La", "1a", 0, 0, 0], ["La", "1d", "1/3", "2/3", 0.5], ["La", "2i", "2/3", "1/3", 0.228], ["In", "1b", 0, 0, 0.5], ["In", "1c", "1/3", "2/3", 0]], "relaxed_in": "r²SCAN", "starting_structure": "a calculated one from the Materials Project"}, "ground_state": {"method": "r²SCAN", "program": "dft", "energy_above_hull_meV_per_atom": 7, "magnetic_order": "antiferromagnetic"}, "notes_on_the_results": {"notes": ["The anisotropy is not settled, since the spins' response to spin–orbit coupling could not be solved.", "The remaining notes are on the crystal's structure and ground state.", "The crystal's relaxation began in space group P6_3/mmc with 6 atoms in the primitive cell, and didn't keep that symmetry.", "Only some starts reach its moments, and DFT often gives such a metal moments that the real one lacks, so this one's may not be real."]}, "run_times": {"this_calculation": ["r²SCAN single point with force-theorem magnetic anisotropy, stopped by an error (12 atoms, 147 k-points, spin-polarised): 88 s on 16 vCPUs (AMD EPYC)."]}}